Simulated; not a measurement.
{"film": "amorphous In–Ga–Zn oxide (In:Ga:Zn = 10:1:1)", "defect": "one H in an oxygen vacancy", "method": "Plane-wave PAW DFT in VASP 6.6.1, with the potentials In_d, Ga_d_GW, Zn, O and H, at 450 eV, in a periodic amorphous cell of about 72 metal atoms, made self-consistent at the one k-point (¼, ¼, ¼). Each run begins with a rough one in PBEsol, which in a charged cell gives a BRMIX warning, as it starts from neutral atoms. Every run is a single point at a structure that r²SCAN relaxed in our DFT code, in a cell that a learned potential had quenched. A defect's structure is a minimum from a search about one site. It needn't be the lowest there, nor its charge the stable one. The cell has one defect for about 100 O, and a uniform background cancels any charge. Its O are matched to the perfect film's by the least movement, which also names any vacant site, and a distance from the defect is from the nearest of that site and its H. r²SCAN and LAK are meta-GGAs, and HSE06 is a screened hybrid. A shift is a core electron's binding energy, as XPS sees it, less its element's mean in the perfect cell. An initial-state shift has no hole, and is that of the depth of r²SCAN's 1s level, for the metals too. A shift with the hole comes from the cost in total energy of taking an electron from one atom's O 1s, In 3d, Ga 2p or Zn 2p shell and out of the cell, while the valence electrons relax, without spin, and the atoms and the other core electrons are held. That cost less the 1s level's depth is set against its mean over eight O, or two atoms of that metal, drawn at random from the perfect cell, and the difference is added to the initial-state shift. A defect's cell is aligned with the perfect one on the levels of the half of the atoms that lie furthest from the defect. The atoms described are any hydroxyl's O, the nearest metal to any H on metal and, where electrons are trapped, the nearby metal or pair of metals whose spheres gain most s electrons in r²SCAN. Beside an H, those must also match the metals that hold the electrons in our DFT code. If that leaves no O or no metal, the most changed one is added, which is that within 4 Å whose 1s level the defect moves most, up or down. In, Ga and Zn count as bonded to O within 2.65, 2.35 and 2.5 Å, and to H within 2.45, 2.2 and 2.25, and H to O within 1.3.", "film's_making": "The film is modelled by 7 cubic, periodic and stoichiometric cells of 177 atoms, with no surface and no hydrogen of their own. A learned potential cooled each from a melt, at 30 K/ps from 1,900 to 700 K, at no pressure. Most compositions were cooled more slowly, but those like this one then tend to crystallise. 1 more of this film's cells was dropped for beginning to crystallise. r²SCAN relaxed the cells to zero pressure, though a cube keeps a shear stress of about 1 GPa, and aged them: it put a vacancy (neutral, and +2) or a proton at each O, or a hydride beside each metal atom, relaxed, undid that and relaxed again, and kept any form that was over 0.04 eV lower with no O–O or metal–metal bond. A wider search can still find lower ones. A sputtered or ALD film isn't made so, and its structure may differ.", "known_errors": "An initial-state shift can have the wrong sign beside a defect: in our first 450 or so defects, r²SCAN's hole added 0.4 to 1.0 eV at a hydroxyl, and took 0.3 to 1.0 eV from a metal with trapped electrons, 0.2 ± 0.1 from a hydride's metal and 0.1 ± 0.2 from an O beside a vacancy. Beside a charged defect that was alone, with no free carriers, the shifts would be roughly 0.2 eV higher for each positive charge and lower for each negative one, which can be 100% of them, and that isn't added. The few drawn atoms leave the zero of the shifts with a hole unsure by about 0.04 eV, or 8% of a shift of 0.5 eV. In five defects' cells, a cutoff of 600 eV or four k-points moved r²SCAN's shifts by at most 0.01 eV, or 2% of their mean size. Between gases, such shifts were within about 5% of those of PySCF with all electrons, though each metal had only two or three gases. No larger cell was tried, and no second code has repeated a film.", "lab_check": "Against hydroxyls' measured O 1s shifts in eight crystalline hydroxides and oxyhydroxides, r²SCAN's were 14% (0.16 eV) off on average, mostly too small, which passes our bar of 25%. LAK's and HSE06's were 12% off. In amorphous InGaZnO₄, ZnGa₂O₄ and ZnAl₂O₄, seven separations of O 1s from a metal's line, less the same in that metal's own oxide, were 92% (0.23 eV) off in r²SCAN, which misses that bar, though the sources themselves scatter by 0.1 to 0.3 eV. The shifts of metal–metal bonds in GaSe and InSe had the right sign and were 33% too small, but are too few for a test. No shift at a vacancy or a hydride was checked.", "series": "XPS shifts: single H atoms in oxygen vacancies in amorphous In–Ga–Zn oxide (In:Ga:Zn = 10:1:1)", "cell": {"name": "cell 4, site 130", "atoms_with_no_defect": "In60 Ga6 Zn6 O105", "side_Å": 13.36, "film's_density_g/cm³": 6.57}, "charge": "−1", "hydrogen_is": "H on metal", "metals_about_the_vacant_site_in_the_perfect_film": "In2Ga", "atoms_within_4_Å_of_the_defect_or_described_below,_by_their_numbers_in_this_cell,_xyz_in_Å": "the vacant site: -0.23 0.29 -0.26; H 176: 0.00 0.00 0.00; Ga 64: 0.28 -1.34 0.80; In 27: -1.94 1.98 0.87; O 88: -1.18 -1.65 1.91; O 130: -0.61 1.39 2.34; In 21: 1.59 1.08 2.07; O 114: 1.69 -1.02 2.03; O 172: -1.05 3.10 -0.62; O 118: 0.51 -2.91 -0.05; In 29: 0.83 2.80 -1.46; O 164: 2.32 1.32 -1.40; O 151: -3.31 0.78 -0.18; O 141: -2.71 -1.62 -0.99; In 13: 2.75 -0.87 -1.54; O 99: 1.71 2.84 0.94; O 127: -1.68 0.25 -3.39; O 162: 1.10 -1.54 -3.04; In 26: -3.13 -1.48 1.00; In 20: -3.30 0.15 -2.16; O 78: 0.09 2.61 -3.38; Zn 67: -0.85 -1.45 -3.71; In 1: -1.51 -0.16 3.65", "about_this_form": ["A wider search in r²SCAN has since found a lower form at this site and charge.", "In r²SCAN this form's highest filled level lies over the conduction edge or within 0.3 eV of it, so in a larger cell the band may take its electrons.", "Its H is bonded as at charge +1, and metals nearby trap the two further electrons. Except in Ga-rich films with no In, such forms nearly always lie over their site's form at +1 in HSE06, even with the Fermi level at the conduction edge.", "The film doesn't go back once this defect is undone, so its changes include a lasting rearrangement."], "atoms": [{"line": "O 1s of atom 127", "is": "the most changed O within 4 Å", "neighbours_(and_how_many_O_each_metal_has)": "Zn at 1.91 Å (4 O), In at 2.04 Å (5 O), In at 2.10 Å (5 O)", "from_the_defect_Å": 3.45, "in_the_perfect_film": "Zn at 2.04 Å (4 O), In at 2.10 Å (5 O), In at 2.22 Å (6 O), In at 2.24 Å (6 O)", "moved_from_there_Å": 0.21, "initial-state_shift_in_r²SCAN_eV": -0.48, "of_which_the_change_from_the_perfect_film_eV": -0.84, "shift_with_the_hole_eV": {"r²SCAN": -0.34, "LAK": -0.36, "HSE06": -0.37}}, {"line": "Ga 2p of atom 64", "is": "the nearest metal to an H on metal", "neighbours": "O at 1.80, 1.87 and 1.90 Å; H at 1.59 Å; nearest metal In at 3.03 Å", "from_the_defect_Å": 1.59, "in_the_perfect_film": "O at 1.81, 1.85, 1.86 and 1.87 Å; nearest metal In at 3.08 Å", "moved_from_there_Å": 0.15, "initial-state_shift_in_r²SCAN_eV": 0.34, "of_which_the_change_from_the_perfect_film_eV": 0.49, "shift_with_the_hole_eV": {"r²SCAN": 0.15, "LAK": 0.1, "HSE06": 0.08}}, {"line": "In 3d of atom 13", "is": "a metal with a share of the trapped electrons", "neighbours": "O at 2.16, 2.23, 2.33 and 2.64 Å; nearest metal In at 3.03 Å", "from_the_defect_Å": 3.27, "in_the_perfect_film": "O at 2.10, 2.17, 2.19, 2.20, 2.22 and 2.29 Å; nearest metal Zn at 3.06 Å", "moved_from_there_Å": 2.72, "s_electrons_gained_in_r²SCAN": 0.27, "initial-state_shift_in_r²SCAN_eV": 0.48, "of_which_the_change_from_the_perfect_film_eV": 0.62, "shift_with_the_hole_eV": {"r²SCAN": -0.5, "LAK": -0.5, "HSE06": -0.61}}], "other_atoms_within_4_Å": {"columns": "the atom (and its neighbours), its distance from the defect in Å, its initial-state shift in r²SCAN, and the change in that from the perfect film, in eV", "rows": ["In 27 (4 O, was 5 O) 2.66 0.73 0.62", "O 88 (In3Ga) 2.79 0.35 0.29", "O 130 (In4) 2.79 1.08 0.63", "In 21 (5 O) 2.83 0.50 0.40", "O 114 (In3Ga, was In2Ga) 2.83 0.50 0.64", "O 172 (In3) 2.95 0.67 0.66", "O 118 (In2Ga) 2.96 0.01 0.12", "In 29 (5 O) 2.97 0.21 0.48", "O 164 (In4) 2.97 0.38 0.35", "O 151 (In3Ga) 3.12 0.42 0.20", "O 141 (In3) 3.22 -0.13 0.09", "O 99 (In4, was In3) 3.42 0.63 0.54", "O 162 (In3Zn) 3.58 -0.09 -0.13", "In 26 (6 O) 3.60 0.00 0.08", "In 20 (5 O) 3.62 -0.40 -0.18", "O 78 (In3, was In4) 3.90 -0.46 -0.06", "Zn 67 (4 O) 3.91 -0.30 -0.30", "In 1 (6 O) 3.96 -0.04 0.10"]}, "initial-state_shifts_in_r²SCAN_of_the_cell's_104_O": {"mean_change_from_the_perfect_film_of_the_12_within_4_Å_eV": 0.21, "greatest_eV": {"here": 1.08, "at_the_same_sites_in_the_perfect_film": 0.85}, "number_over_+0.8_eV": {"here": 1, "at_the_same_sites_in_the_perfect_film": 1}}, "rough_addition_to_the_shifts_beside_the_defect_if_it_were_alone,_with_no_background_or_free_carriers,_as_a_point_charge_in_the_film's_calculated_static_permittivity_eV": -0.17, "mean_seconds_for_one_hole_on_16_vCPUs,_with_the_last_two_starting_from_r²SCAN's_orbitals": {"the start in PBEsol": 290, "r²SCAN": 419, "LAK": 579, "HSE06": 2824}, "run_times": ["r²SCAN ground state, with core levels and field gradients, in VASP, 2 runs (177 atoms): 661 to 833 s each on 16 vCPUs (AMD EPYC, Intel Xeon).", "single points with a core hole in r²SCAN, then LAK, then HSE06, in VASP, 3 runs (177 atoms): 3,622 to 4,467 s each on 16 vCPUs (AMD EPYC, Intel Xeon).", "LAK ground state, with core levels and field gradients, in VASP (177 atoms): 732 s on 16 vCPUs (Intel Xeon).", "HSE06 ground state, with core levels and field gradients, in VASP (177 atoms): 3,022 s on 16 vCPUs (AMD EPYC)."]}